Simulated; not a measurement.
{"formula": "RbLu2CuSe3S", "space_group": "Cmcm", "property": "Bader charges", "method": {"name": "r²SCAN, with Bader's analysis of the density", "program": "our DFT code", "known_error": "In our tests on over 100 crystals, our DFT code's and VASP's mean charges of an element differed by 0.01 e in the median, and by about 0.3 e at most, in perchlorates, where our DFT code's match a calculation with all the electrons."}, "notes": ["Sites are numbered by element in the order of the structure's list, and are given only where an element's atoms differ by 0.05 e or more.", "A Bader charge is not an oxidation state: in a salt it's usually smaller, and in an alloy it also counts how the atoms share the space.", "Our own script averages the atoms' charges, and gives any maximum of the density on a bond between two like atoms of a non-metal or metalloid to those atoms.", "The remaining notes are on the crystal's structure and ground state.", "r²SCAN puts Cu's and Ag's filled d levels too high, so such a compound's gap is typically 0.6 to 1.1 eV too narrow, and can close."], "values": {"mean_charges_e": {"Rb": 0.8, "Lu": 1.94, "Cu": 0.4, "Se": -1.28, "S": -1.22}, "charges_of_unlike_sites_e": {"Se1": -1.37, "Se2": -1.24}, "mean_basin_volumes_Å3": {"Rb": 25.2, "Lu": 14.7, "Cu": 13.8, "Se": 33.4, "S": 27.4}}, "structure": {"cell": {"a": 4.02, "b": 13.915, "c": 14.011}, "sites": [["Rb", "4c", 0, 0.1022, 0.25], ["Lu", "8f", 0, 0.3658, 0.0678], ["Cu", "4c", 0, 0.8391, 0.25], ["Se", "4a", 0, 0, 0], ["Se", "8f", 0, 0.2642, 0.6087], ["S", "4c", 0, 0.4224, 0.25]], "relaxed_in": "r²SCAN", "starting_structure": "a calculated one from the Open Quantum Materials Database"}, "ground_state": {"method": "r²SCAN", "program": "our DFT code", "energy_above_hull_meV_per_atom": 2, "magnetic_order": "none"}, "run_times": {"this_property": ["Our DFT code, r²SCAN single point with Bader charges (16 atoms, 96 k-points): 2.5 min on 4 vCPUs (Intel Xeon)."]}}